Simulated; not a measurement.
{"formula": "GdSb2", "space_group": "Cmce", "property": "relaxed structure and formation energy", "method": {"name": "r²SCAN+rVV10", "program": "dft", "known_error": "On compounds with a large volume per atom in our tests, it missed measured formation enthalpies by 0.06 eV per atom and volumes by 1.7% on average. Its competing phases and elements may have used one too. Put on one zero, their energies agreed within 0.13 meV per atom in nine of ten, but about one magnetic run in fifty ended in another state."}, "notes": ["A learned potential took the relaxation's first steps, and DFT finished it. No distortion of lower symmetry was looked for, except any that an order of spins or orbitals brings, so the crystal may be unstable against one.", "The values with spin–orbit coupling rest on a further run, with no atom moved and the spins started along c. All the others leave it out.", "The hull is built from a list of measured and predicted phases of these elements, in the same method. Most of those were relaxed by a learned potential and then loosely by DFT, which in a few left the potential's cell as it was.", "The states at the Fermi level are averaged over about 0.1 eV.", "A label such as Sb1 counts that element's sites, in the structure's order.", "Our list of phases has no other structure of this formula, so none was compared."], "caution": "Some of these results are doubtful; see the notes after them.", "structure": {"cell": {"a": 6.162, "b": 6.027, "c": 18.042}, "sites": [["Gd", "8f", 0, 0.1435, 0.1104], ["Sb", "8e", 0.25, 0.3763, 0.25], ["Sb", "8f", 0, 0.1383, 0.4367]], "relaxed_in": "r²SCAN+rVV10", "before_relaxation": {"source": "a calculated one from the Open Quantum Materials Database", "space_group": "Cmce", "cell": {"a": 6.225, "b": 6.077, "c": 17.944}, "sites": [["Gd", "8f", 0, 0.1432, 0.1102], ["Sb", "8e", 0.25, 0.3745, 0.25], ["Sb", "8f", 0, 0.1396, 0.4353]]}}, "values": {"formation_energy_eV_per_atom": -0.889, "energy_above_hull_meV_per_atom": 14, "cohesive_energy_eV_per_atom": 4.18, "band_gap_eV": 0.0, "states_at_fermi_level_per_eV_per_atom": 0.25, "unenhanced_sommerfeld_coefficient_mJ_per_K2_per_mol_of_atoms": 0.59, "density_g_per_cm3": 7.95, "volume_Å3_per_atom": 27.92, "magnetic_order": "antiferromagnetic", "kind_of_order_is_decided_in_this_method": true, "net_moment_μB_per_formula_unit": 0.0, "formation_energy_with_spin_orbit_eV_per_atom": -0.893, "band_gap_with_spin_orbit_eV": 0.0, "states_at_fermi_level_with_spin_orbit_per_eV_per_atom": 0.24, "dimensions_of_bonding": 3, "is_polar": false, "nearest_neighbours_Å": {"Sb–Sb": 2.83, "Gd–Sb": 3.1}, "neighbours": {"Gd": "9 Sb at 3.10 to 3.40 Å", "Sb1": "4 Sb (2 at 3.01 and 2 at 3.08 Å) and 4 Gd (2 at 3.27 and 2 at 3.36 Å)", "Sb2": "1 Sb at 2.83 Å and 5 Gd at 3.10 to 3.40 Å"}, "lowest_mixture_of_other_formulas": [{"formula": "GdSb", "space_group": "Fm-3m", "share_of_atoms": 0.667, "formation_energy_eV_per_atom": -1.355, "structure_is_from": "the Materials Project"}, {"formula": "Sb", "share_of_atoms": 0.333}], "energy_above_that_mixture_meV_per_atom": 14}, "notes_on_the_results": {"notes": ["The formation energy is relative to ferromagnetic hcp Gd and rhombohedral Sb.", "The relaxed crystal is itself among the listed phases, one built by analogy with a form of TbSb₂.", "It has no gap, as the valence and conduction bands overlap, by at least 0.68 eV.", "With spin–orbit coupling it has no gap, as the valence and conduction bands overlap by at least 0.63 eV. Without it there is none, as they overlap by at least 0.68 eV. The two overlaps come from different k-points, so a change in them needn't all be the coupling's.", "r²SCAN+rVV10 can choose the wrong magnetic order in a metal."]}, "run_times": {"relaxation_and_ground_state": ["r²SCAN+rVV10 single point (12 atoms, 32 k-points, spin-polarised): 43 s on 4 vCPUs (AMD EPYC 7R13).", "r²SCAN+rVV10 single point, 15 runs (spin-polarised): from 14 s (12 atoms, 196 k-points, light settings) to 85 s (24 atoms, 128 k-points) on 16 vCPUs, summing to 7.5 min.", "r²SCAN+rVV10 relaxation (12 atoms, 144 k-points, spin-polarised, 6 steps): 5 s on one H100 GPU.", "r²SCAN+rVV10 relaxation, 2 runs (spin-polarised, 4 steps): 27 s (12 atoms, 256 k-points) and 2.8 min (24 atoms, 128 k-points) on 16 vCPUs (AMD EPYC).", "r²SCAN+rVV10 single point with band energies (24 atoms, 128 k-points, bands at 142 k-points, spin-polarised): 3.5 min on 16 vCPUs (AMD EPYC).", "r²SCAN+rVV10 single point with band energies, 2 runs (24 atoms, 128 k-points, spin-polarised): 6 s (bands at 10 k-points) and 7 s (bands at 48 k-points) on one H100 GPU.", "r²SCAN+rVV10 single point with density of states (24 atoms, 30 k-points, 240-point k-mesh for the density of states, spin-polarised): 6 s on one H100 GPU.", "r²SCAN+rVV10+SOC single point with density of states (24 atoms, 30 k-points, 240-point k-mesh for the density of states): 59 min on 16 vCPUs (Intel Xeon).", "r²SCAN+rVV10+SOC single point with band energies (24 atoms, 30 k-points, bands at 15 k-points): 23 min on 16 vCPUs (Intel Xeon).", "Together these used 26 vCPU-hours and 23 s of an H100."]}}